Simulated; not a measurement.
{"series": "A molecule breaks one of a surface atom's bonds (the proton's relay: none; the surface: amorphous SiO₂ with 4.1 OH per nm²; the site: 3; the bond: to OH; the atom's end groups: (OH); the atom's bonds to the solid: 3)", "what_changes": "the etchant", "about": "These values are gathered from the members' own records, and the series may have further members that aren't given here. A pair of members is compared in the methods that have both. The methods disagree on it if two put it in opposite orders, each by more than any stated margin, and it's otherwise too close to tell if one is within that margin. Signs are counted likewise. A percentage is null where the mean size is within the margin. Agreement between methods doesn't show that they're right.", "quantities": [{"quantity": "the barrier from the lowest earlier minimum on the surface to the saddle, in eV", "methods_and_checks": ["Plane-wave PAW DFT on slabs in the DFT code, with no zero-point terms. A learned potential proposed the structures, r²SCAN+rVV10 converged them, and any other method is a single point on those. Where 17 saddles from the same search were set against experiments, mostly for small molecules on silicon and metals, r²SCAN+rVV10's energy from the gas was off by 0.38 eV on average (70% of their mean size), and too low in 16. Against seven measured activation energies of eliminations from silanes, halodisilanes and germanes in the gas, r²SCAN+rVV10 with zero-point terms was off by 0.18 eV on average (8%), and missed our mark on the changes between like reactions (0.28 eV off, or about 100% of their mean size). On those molecules ωB97M-V (7%) and CCSD(T) (5%) met our marks. The highest step of one atom's removal didn't predict the measured activation energies of eight whole etches of Si and SiO₂, and missed our mark. Three of those, all by halogens or their atoms, had a stage for which no path to a stable product was found, and the other five were off by 0.8 eV on average (about 80%). RPBE has no dispersion term, so can put a state that dispersion binds, as it does a large adsorbed molecule, far too high. The methods' agreement is therefore also counted without it. A value “on a cluster” is a hybrid's on the slab, corrected to the named method on a cluster that is cut from it, and so isn't independent of that hybrid's."], "members": [{"member": "HCl", "note": "Its own record lists a doubt.", "r²SCAN+rVV10": 1.24, "CCSD(T) on a cluster": 1.35, "HSE06-D3(BJ)": 1.24, "rev-vdW-DF2": 1.21, "RPBE": 1.3, "ωB97M-V": 1.22}, {"member": "HF", "note": "Its own record lists a doubt.", "r²SCAN+rVV10": 1.43, "CCSD(T) on a cluster": 1.6, "HSE06-D3(BJ)": 1.54, "rev-vdW-DF2": 1.42, "RPBE": 1.51, "ωB97M-V": 1.49}], "agreement": {"margin": 0.03, "all methods but CCSD(T) on a cluster and RPBE": {"on_each_member's_sign": {"agree": 2, "disagree": 0}, "on_each_pair's_order": {"agree": 1, "disagree": 0}}, "all methods": {"on_each_member's_sign": {"agree": 2, "disagree": 0}, "on_each_pair's_order": {"agree": 1, "disagree": 0}}, "HSE06-D3(BJ) against r²SCAN+rVV10": {"on_each_member's_sign": {"agree": 2, "disagree": 0}, "on_each_pair's_order": {"agree": 1, "disagree": 0}, "mean_difference": 0.055, "mean_absolute_difference_as_percent_of_the_mean_size": 4.1, "mean_absolute_difference_in_changes_between_members_as_percent_of_their_mean_size": 57.9}, "rev-vdW-DF2 against r²SCAN+rVV10": {"on_each_member's_sign": {"agree": 2, "disagree": 0}, "on_each_pair's_order": {"agree": 1, "disagree": 0}, "mean_difference": -0.02, "mean_absolute_difference_as_percent_of_the_mean_size": 1.5, "mean_absolute_difference_in_changes_between_members_as_percent_of_their_mean_size": 10.5}, "ωB97M-V against r²SCAN+rVV10": {"on_each_member's_sign": {"agree": 2, "disagree": 0}, "on_each_pair's_order": {"agree": 1, "disagree": 0}, "mean_difference": 0.02, "mean_absolute_difference_as_percent_of_the_mean_size": 3.0, "mean_absolute_difference_in_changes_between_members_as_percent_of_their_mean_size": 42.1}, "CCSD(T) on a cluster against r²SCAN+rVV10": {"on_each_member's_sign": {"agree": 2, "disagree": 0}, "on_each_pair's_order": {"agree": 1, "disagree": 0}, "mean_difference": 0.14, "mean_absolute_difference_as_percent_of_the_mean_size": 10.5, "mean_absolute_difference_in_changes_between_members_as_percent_of_their_mean_size": 31.6}, "RPBE against r²SCAN+rVV10": {"on_each_member's_sign": {"agree": 2, "disagree": 0}, "on_each_pair's_order": {"agree": 1, "disagree": 0}, "mean_difference": 0.07, "mean_absolute_difference_as_percent_of_the_mean_size": 5.2, "mean_absolute_difference_in_changes_between_members_as_percent_of_their_mean_size": 10.5}}}, {"quantity": "the largest rise on the whole way from the reactants to the products, any desorption included, in eV", "methods_and_checks": ["Plane-wave PAW DFT on slabs in the DFT code, with no zero-point terms. A learned potential proposed the structures, r²SCAN+rVV10 converged them, and any other method is a single point on those. Where 17 saddles from the same search were set against experiments, mostly for small molecules on silicon and metals, r²SCAN+rVV10's energy from the gas was off by 0.38 eV on average (70% of their mean size), and too low in 16. Against seven measured activation energies of eliminations from silanes, halodisilanes and germanes in the gas, r²SCAN+rVV10 with zero-point terms was off by 0.18 eV on average (8%), and missed our mark on the changes between like reactions (0.28 eV off, or about 100% of their mean size). On those molecules ωB97M-V (7%) and CCSD(T) (5%) met our marks. The highest step of one atom's removal didn't predict the measured activation energies of eight whole etches of Si and SiO₂, and missed our mark. Three of those, all by halogens or their atoms, had a stage for which no path to a stable product was found, and the other five were off by 0.8 eV on average (about 80%). RPBE has no dispersion term, so can put a state that dispersion binds, as it does a large adsorbed molecule, far too high. The methods' agreement is therefore also counted without it. A value “on a cluster” is a hybrid's on the slab, corrected to the named method on a cluster that is cut from it, and so isn't independent of that hybrid's."], "members": [{"member": "HCl", "note": "Its own record lists a doubt.", "r²SCAN+rVV10": 1.24, "CCSD(T) on a cluster": 1.35, "HSE06-D3(BJ)": 1.24, "rev-vdW-DF2": 1.21, "RPBE": 1.3, "ωB97M-V": 1.22}, {"member": "HF", "note": "Its own record lists a doubt.", "r²SCAN+rVV10": 1.43, "CCSD(T) on a cluster": 1.6, "HSE06-D3(BJ)": 1.54, "rev-vdW-DF2": 1.42, "RPBE": 1.51, "ωB97M-V": 1.49}], "agreement": {"margin": 0.03, "all methods but CCSD(T) on a cluster and RPBE": {"on_each_member's_sign": {"agree": 2, "disagree": 0}, "on_each_pair's_order": {"agree": 1, "disagree": 0}}, "all methods": {"on_each_member's_sign": {"agree": 2, "disagree": 0}, "on_each_pair's_order": {"agree": 1, "disagree": 0}}, "HSE06-D3(BJ) against r²SCAN+rVV10": {"on_each_member's_sign": {"agree": 2, "disagree": 0}, "on_each_pair's_order": {"agree": 1, "disagree": 0}, "mean_difference": 0.055, "mean_absolute_difference_as_percent_of_the_mean_size": 4.1, "mean_absolute_difference_in_changes_between_members_as_percent_of_their_mean_size": 57.9}, "rev-vdW-DF2 against r²SCAN+rVV10": {"on_each_member's_sign": {"agree": 2, "disagree": 0}, "on_each_pair's_order": {"agree": 1, "disagree": 0}, "mean_difference": -0.02, "mean_absolute_difference_as_percent_of_the_mean_size": 1.5, "mean_absolute_difference_in_changes_between_members_as_percent_of_their_mean_size": 10.5}, "ωB97M-V against r²SCAN+rVV10": {"on_each_member's_sign": {"agree": 2, "disagree": 0}, "on_each_pair's_order": {"agree": 1, "disagree": 0}, "mean_difference": 0.02, "mean_absolute_difference_as_percent_of_the_mean_size": 3.0, "mean_absolute_difference_in_changes_between_members_as_percent_of_their_mean_size": 42.1}, "CCSD(T) on a cluster against r²SCAN+rVV10": {"on_each_member's_sign": {"agree": 2, "disagree": 0}, "on_each_pair's_order": {"agree": 1, "disagree": 0}, "mean_difference": 0.14, "mean_absolute_difference_as_percent_of_the_mean_size": 10.5, "mean_absolute_difference_in_changes_between_members_as_percent_of_their_mean_size": 31.6}, "RPBE against r²SCAN+rVV10": {"on_each_member's_sign": {"agree": 2, "disagree": 0}, "on_each_pair's_order": {"agree": 1, "disagree": 0}, "mean_difference": 0.07, "mean_absolute_difference_as_percent_of_the_mean_size": 5.2, "mean_absolute_difference_in_changes_between_members_as_percent_of_their_mean_size": 10.5}}}, {"quantity": "the saddle's energy from the gas, in eV", "methods_and_checks": ["Plane-wave PAW DFT on slabs in the DFT code, with no zero-point terms. A learned potential proposed the structures, r²SCAN+rVV10 converged them, and any other method is a single point on those. Where 17 saddles from the same search were set against experiments, mostly for small molecules on silicon and metals, r²SCAN+rVV10's energy from the gas was off by 0.38 eV on average (70% of their mean size), and too low in 16. Against seven measured activation energies of eliminations from silanes, halodisilanes and germanes in the gas, r²SCAN+rVV10 with zero-point terms was off by 0.18 eV on average (8%), and missed our mark on the changes between like reactions (0.28 eV off, or about 100% of their mean size). On those molecules ωB97M-V (7%) and CCSD(T) (5%) met our marks. The highest step of one atom's removal didn't predict the measured activation energies of eight whole etches of Si and SiO₂, and missed our mark. Three of those, all by halogens or their atoms, had a stage for which no path to a stable product was found, and the other five were off by 0.8 eV on average (about 80%). RPBE has no dispersion term, so can put a state that dispersion binds, as it does a large adsorbed molecule, far too high. The methods' agreement is therefore also counted without it. A value “on a cluster” is a hybrid's on the slab, corrected to the named method on a cluster that is cut from it, and so isn't independent of that hybrid's."], "members": [{"member": "HCl", "note": "Its own record lists a doubt.", "r²SCAN+rVV10": 0.72, "CCSD(T) on a cluster": 0.95, "HSE06-D3(BJ)": 0.75, "rev-vdW-DF2": 0.74, "RPBE": 1.14, "ωB97M-V": 0.82}, {"member": "HF", "note": "Its own record lists a doubt.", "r²SCAN+rVV10": 0.67, "CCSD(T) on a cluster": 0.96, "HSE06-D3(BJ)": 0.82, "rev-vdW-DF2": 0.7, "RPBE": 1.06, "ωB97M-V": 0.82}], "agreement": {"margin": 0.03, "all methods but CCSD(T) on a cluster and RPBE": {"on_each_member's_sign": {"agree": 2, "disagree": 0}, "on_each_pair's_order": {"agree": 0, "disagree": 1}}, "all methods": {"on_each_member's_sign": {"agree": 2, "disagree": 0}, "on_each_pair's_order": {"agree": 0, "disagree": 1}}, "HSE06-D3(BJ) against r²SCAN+rVV10": {"on_each_member's_sign": {"agree": 2, "disagree": 0}, "on_each_pair's_order": {"agree": 0, "disagree": 1}, "mean_difference": 0.09, "mean_absolute_difference_as_percent_of_the_mean_size": 12.9, "mean_absolute_difference_in_changes_between_members_as_percent_of_their_mean_size": 240.0}, "rev-vdW-DF2 against r²SCAN+rVV10": {"on_each_member's_sign": {"agree": 2, "disagree": 0}, "on_each_pair's_order": {"agree": 1, "disagree": 0}, "mean_difference": 0.025, "mean_absolute_difference_as_percent_of_the_mean_size": 3.6, "mean_absolute_difference_in_changes_between_members_as_percent_of_their_mean_size": 20.0}, "ωB97M-V against r²SCAN+rVV10": {"on_each_member's_sign": {"agree": 2, "disagree": 0}, "on_each_pair's_order": {"agree": 0, "disagree": 0, "too_close_to_tell": 1}, "mean_difference": 0.125, "mean_absolute_difference_as_percent_of_the_mean_size": 18.0, "mean_absolute_difference_in_changes_between_members_as_percent_of_their_mean_size": 100.0}, "CCSD(T) on a cluster against r²SCAN+rVV10": {"on_each_member's_sign": {"agree": 2, "disagree": 0}, "on_each_pair's_order": {"agree": 0, "disagree": 0, "too_close_to_tell": 1}, "mean_difference": 0.26, "mean_absolute_difference_as_percent_of_the_mean_size": 37.4, "mean_absolute_difference_in_changes_between_members_as_percent_of_their_mean_size": 120.0}, "RPBE against r²SCAN+rVV10": {"on_each_member's_sign": {"agree": 2, "disagree": 0}, "on_each_pair's_order": {"agree": 1, "disagree": 0}, "mean_difference": 0.405, "mean_absolute_difference_as_percent_of_the_mean_size": 58.3, "mean_absolute_difference_in_changes_between_members_as_percent_of_their_mean_size": 60.0}}}, {"quantity": "the adsorption energy, in eV", "methods_and_checks": ["Plane-wave PAW DFT on slabs in the DFT code, with no zero-point terms. A learned potential proposed the structures, r²SCAN+rVV10 converged them, and any other method is a single point on those. Where 17 saddles from the same search were set against experiments, mostly for small molecules on silicon and metals, r²SCAN+rVV10's energy from the gas was off by 0.38 eV on average (70% of their mean size), and too low in 16. Against seven measured activation energies of eliminations from silanes, halodisilanes and germanes in the gas, r²SCAN+rVV10 with zero-point terms was off by 0.18 eV on average (8%), and missed our mark on the changes between like reactions (0.28 eV off, or about 100% of their mean size). On those molecules ωB97M-V (7%) and CCSD(T) (5%) met our marks. The highest step of one atom's removal didn't predict the measured activation energies of eight whole etches of Si and SiO₂, and missed our mark. Three of those, all by halogens or their atoms, had a stage for which no path to a stable product was found, and the other five were off by 0.8 eV on average (about 80%). RPBE has no dispersion term, so can put a state that dispersion binds, as it does a large adsorbed molecule, far too high. The methods' agreement is therefore also counted without it. A value “on a cluster” is a hybrid's on the slab, corrected to the named method on a cluster that is cut from it, and so isn't independent of that hybrid's."], "members": [{"member": "HCl", "note": "Its own record lists a doubt.", "r²SCAN+rVV10": -0.52, "CCSD(T) on a cluster": -0.4, "HSE06-D3(BJ)": -0.49, "rev-vdW-DF2": -0.47, "RPBE": -0.17, "ωB97M-V": -0.41}, {"member": "HF", "note": "Its own record lists a doubt.", "r²SCAN+rVV10": -0.76, "CCSD(T) on a cluster": -0.65, "HSE06-D3(BJ)": -0.72, "rev-vdW-DF2": -0.72, "RPBE": -0.44, "ωB97M-V": -0.66}], "agreement": {"margin": 0.03, "all methods but CCSD(T) on a cluster and RPBE": {"on_each_member's_sign": {"agree": 2, "disagree": 0}, "on_each_pair's_order": {"agree": 1, "disagree": 0}}, "all methods": {"on_each_member's_sign": {"agree": 2, "disagree": 0}, "on_each_pair's_order": {"agree": 1, "disagree": 0}}, "HSE06-D3(BJ) against r²SCAN+rVV10": {"on_each_member's_sign": {"agree": 2, "disagree": 0}, "on_each_pair's_order": {"agree": 1, "disagree": 0}, "mean_difference": 0.035, "mean_absolute_difference_as_percent_of_the_mean_size": 5.5, "mean_absolute_difference_in_changes_between_members_as_percent_of_their_mean_size": 4.2}, "rev-vdW-DF2 against r²SCAN+rVV10": {"on_each_member's_sign": {"agree": 2, "disagree": 0}, "on_each_pair's_order": {"agree": 1, "disagree": 0}, "mean_difference": 0.045, "mean_absolute_difference_as_percent_of_the_mean_size": 7.0, "mean_absolute_difference_in_changes_between_members_as_percent_of_their_mean_size": 4.2}, "ωB97M-V against r²SCAN+rVV10": {"on_each_member's_sign": {"agree": 2, "disagree": 0}, "on_each_pair's_order": {"agree": 1, "disagree": 0}, "mean_difference": 0.105, "mean_absolute_difference_as_percent_of_the_mean_size": 16.4, "mean_absolute_difference_in_changes_between_members_as_percent_of_their_mean_size": 4.2}, "CCSD(T) on a cluster against r²SCAN+rVV10": {"on_each_member's_sign": {"agree": 2, "disagree": 0}, "on_each_pair's_order": {"agree": 1, "disagree": 0}, "mean_difference": 0.115, "mean_absolute_difference_as_percent_of_the_mean_size": 18.0, "mean_absolute_difference_in_changes_between_members_as_percent_of_their_mean_size": 4.2}, "RPBE against r²SCAN+rVV10": {"on_each_member's_sign": {"agree": 2, "disagree": 0}, "on_each_pair's_order": {"agree": 1, "disagree": 0}, "mean_difference": 0.335, "mean_absolute_difference_as_percent_of_the_mean_size": 52.3, "mean_absolute_difference_in_changes_between_members_as_percent_of_their_mean_size": 12.5}}}, {"quantity": "the reaction energy, in eV", "methods_and_checks": ["Plane-wave PAW DFT on slabs in the DFT code, with no zero-point terms. A learned potential proposed the structures, r²SCAN+rVV10 converged them, and any other method is a single point on those. Where 17 saddles from the same search were set against experiments, mostly for small molecules on silicon and metals, r²SCAN+rVV10's energy from the gas was off by 0.38 eV on average (70% of their mean size), and too low in 16. Against seven measured activation energies of eliminations from silanes, halodisilanes and germanes in the gas, r²SCAN+rVV10 with zero-point terms was off by 0.18 eV on average (8%), and missed our mark on the changes between like reactions (0.28 eV off, or about 100% of their mean size). On those molecules ωB97M-V (7%) and CCSD(T) (5%) met our marks. The highest step of one atom's removal didn't predict the measured activation energies of eight whole etches of Si and SiO₂, and missed our mark. Three of those, all by halogens or their atoms, had a stage for which no path to a stable product was found, and the other five were off by 0.8 eV on average (about 80%). RPBE has no dispersion term, so can put a state that dispersion binds, as it does a large adsorbed molecule, far too high. The methods' agreement is therefore also counted without it. A value “on a cluster” is a hybrid's on the slab, corrected to the named method on a cluster that is cut from it, and so isn't independent of that hybrid's."], "members": [{"member": "HCl", "note": "Its own record lists a doubt. It's to the lowest product found. The path's own is +0.25 eV in r²SCAN+rVV10.", "r²SCAN+rVV10": 0.19, "CCSD(T) on a cluster": 0.24, "HSE06-D3(BJ)": 0.1, "rev-vdW-DF2": 0.17, "RPBE": 0.12, "ωB97M-V": 0.2}, {"member": "HF", "note": "Its own record lists a doubt. It's to the lowest product found. The path's own is -0.24 eV in r²SCAN+rVV10.", "r²SCAN+rVV10": -0.29, "CCSD(T) on a cluster": -0.26, "HSE06-D3(BJ)": -0.24, "rev-vdW-DF2": -0.25, "RPBE": -0.34, "ωB97M-V": -0.25}], "agreement": {"margin": 0.03, "all methods but CCSD(T) on a cluster and RPBE": {"on_each_member's_sign": {"agree": 2, "disagree": 0}, "on_each_pair's_order": {"agree": 1, "disagree": 0}}, "all methods": {"on_each_member's_sign": {"agree": 2, "disagree": 0}, "on_each_pair's_order": {"agree": 1, "disagree": 0}}, "HSE06-D3(BJ) against r²SCAN+rVV10": {"on_each_member's_sign": {"agree": 2, "disagree": 0}, "on_each_pair's_order": {"agree": 1, "disagree": 0}, "mean_difference": -0.02, "mean_absolute_difference_as_percent_of_the_mean_size": 29.2, "mean_absolute_difference_in_changes_between_members_as_percent_of_their_mean_size": 29.2}, "rev-vdW-DF2 against r²SCAN+rVV10": {"on_each_member's_sign": {"agree": 2, "disagree": 0}, "on_each_pair's_order": {"agree": 1, "disagree": 0}, "mean_difference": 0.01, "mean_absolute_difference_as_percent_of_the_mean_size": 12.5, "mean_absolute_difference_in_changes_between_members_as_percent_of_their_mean_size": 12.5}, "ωB97M-V against r²SCAN+rVV10": {"on_each_member's_sign": {"agree": 2, "disagree": 0}, "on_each_pair's_order": {"agree": 1, "disagree": 0}, "mean_difference": 0.025, "mean_absolute_difference_as_percent_of_the_mean_size": 10.4, "mean_absolute_difference_in_changes_between_members_as_percent_of_their_mean_size": 6.2}, "CCSD(T) on a cluster against r²SCAN+rVV10": {"on_each_member's_sign": {"agree": 2, "disagree": 0}, "on_each_pair's_order": {"agree": 1, "disagree": 0}, "mean_difference": 0.04, "mean_absolute_difference_as_percent_of_the_mean_size": 16.7, "mean_absolute_difference_in_changes_between_members_as_percent_of_their_mean_size": 4.2}, "RPBE against r²SCAN+rVV10": {"on_each_member's_sign": {"agree": 2, "disagree": 0}, "on_each_pair's_order": {"agree": 1, "disagree": 0}, "mean_difference": -0.06, "mean_absolute_difference_as_percent_of_the_mean_size": 25.0, "mean_absolute_difference_in_changes_between_members_as_percent_of_their_mean_size": 4.2}}}]}